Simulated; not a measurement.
{"formula": "ZnFeO(AsO4)", "space_group": "P2_12_12_1", "property": "effective masses", "method": {"name": "r²SCAN+U without spin–orbit coupling or phonons, as the bare bands' conductivity masses, averaged over each edge's carriers at 300 K", "program": "The DFT code and BoltzTraP2 26.3.1"}, "notes": ["A carrier's mass is the harmonic mean over directions.", "The distance to the next band is the least at one k-point, among the states within 0.1 eV of the edge.", "The moments are held in their order, which a real crystal may have lost at 300 K. Another order, even of nearly the same energy, can halve or double a heavy mass.", "Values are capped at 50 mₑ. A heavier mass is only rough, and the interpolation's noise can make it far too light.", "These masses can depend strongly on the U, and with the same U two codes differed by a quarter in one of our tests. Real carriers in such a crystal may hop as small polarons, which are left out.", "Coordinates of k are in the reciprocal axes of the conventional cell.", "The remaining notes are on the crystal's structure and ground state.", "In our tests on oxides, the gap in r²SCAN with a U missed measured ones by 0.5 eV on average, and was about as often too wide as too narrow.", "r²SCAN+U can choose the wrong magnetic order, or give one to a crystal that really has none."], "caution": "Some of these results are doubtful; see the notes after them.", "structure": {"cell": {"a": 6.099, "b": 8.106, "c": 8.248}, "sites": [["Zn", "4a", 0.1005, 0.155, 0.182], ["Fe", "4a", 0.2396, 0.7512, 0.0074], ["As", "4a", 0.0116, 0.0845, 0.8176], ["O", "4a", 0.0055, 0.1481, 0.3992], ["O", "4a", 0.0151, 0.3942, 0.597], ["O", "4a", 0.0617, 0.2209, 0.9653], ["O", "4a", 0.222, 0.6367, 0.7793], ["O", "4a", 0.2265, 0.0694, 0.6863]], "relaxed_in": "r²SCAN+U (U = 2.5 eV on Fe)", "starting_structure": "a calculated one from the Materials Project"}, "values": {"electron_mass_mₑ": "over 50", "electron_masses_by_direction_mₑ": {"along c": "over 50", "along a": "over 50", "along b": "over 50"}, "electron_density_of_states_mass_mₑ": 39, "effective_density_of_conduction_states_at_300_K_per_cm3": 6e+21, "conduction_bottom_at": "zone-boundary point k = (0.5, 0, 0.5)", "distance_to_the_next_conduction_band_of_its_spin_eV": 0.0, "hole_mass_mₑ": 14, "hole_masses_by_direction_mₑ": {"along c": 12, "along a": 13, "along b": 19}, "hole_density_of_states_mass_mₑ": 15, "effective_density_of_valence_states_at_300_K_per_cm3": 1.4e+21, "valence_top_at": "zone-boundary point k = (0.5, 0, 0)", "distance_to_the_next_valence_band_of_its_spin_eV": 0.0}, "ground_state": {"method": "r²SCAN+U", "program": "dft", "energy_above_hull_meV_per_atom": 55, "magnetic_order": "antiferromagnetic"}, "notes_on_the_results": {"notes": ["The conduction band comes within 0.02 eV of its bottom at the zone-boundary point k = (0.5, 0.5, 0.5) too.", "Electrons, whose edge lies at the zone-boundary point k = (0.5, 0, 0.5): 190 mₑ along c, 380 along a and 2800 along b, with a harmonic mean of 360. Their band comes within 0.02 eV of that edge at the zone-boundary point k = (0.5, 0.5, 0.5), where the gap counts as direct. Their density-of-states mass, with all bands and valleys, is 38.7 mₑ. Two bands of one spin meet at the edge, to within 5 meV.", "The valence band comes within 0.02 eV of its top at the zone-boundary point k = (0.5, 0.5, 0.5) too.", "HSE06 puts a band edge in another valley, so the masses may differ from these.", "The remaining notes are on the crystal's structure and ground state.", "The crystal's relaxation began in space group P2_1 with 32 atoms in the primitive cell, and ended within 0.03 Å of the higher symmetry of space group P2_12_12_1.", "Started from a learned potential's guess instead, DFT relaxes the crystal into another form, with space group Pmc2_1 and 12.88 Å³ per atom, which is 22 meV per atom lower, and which the energy above the hull doesn't count."], "on_the_method": {"known_error": "We have no test on magnets or on bands as narrow as its electrons' and holes', whose masses depend strongly on the functional and the U, and whose real carriers often hop as small polarons."}}, "run_times": {"this_property": ["r²SCAN+U single point with band energies, 6 runs (32 atoms, 96 k-points, spin-polarised): from 50 s (bands at 1 k-point) to 5.8 min (bands at 320 k-points) on 16 vCPUs (AMD EPYC), summing to 18 min.", "BoltzTraP2, band interpolation and Boltzmann transport (32 atoms, 18 bands, 344 irreducible k-points): 6 s on 4 vCPUs (AMD EPYC).", "Together these used 4.8 vCPU-hours."]}}